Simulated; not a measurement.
{"formula": "LaY2Pt2AgIn3", "space_group": "Amm2", "property": "plasma frequency and Fermi velocity", "method": {"name": "r²SCAN", "program": "The DFT code and BoltzTraP2 26.3.1", "known_error": "In our tests on 28 metals, its plasma frequencies missed the measured ones by 13% in the median and were mostly too high, most of all in the magnets Fe and FeSn, at 1.7 and 2.6 times the measured."}, "notes": ["BoltzTraP2 interpolated the bands from 443 irreducible k-points. The sums over the Fermi surface are at 300 K, without spin–orbit coupling. The plasma frequency is Drude's, unscreened. All electrons are taken to have one mean free path λ, which isn't calculated. Correlations that make electrons heavier are left out."], "values": {"plasma_frequency_eV": 3.52, "rms_fermi_velocity_1e5_m_per_s": 4.85, "resistivity_times_mean_free_path_1e-16_ohm_m2": 21.4, "lowest_plasma_frequency_eV": 2.37, "highest_plasma_frequency_eV": 4.99, "resistivity_times_mean_free_path_along_best_axis_1e-16_ohm_m2": 11.2, "resistivity_times_mean_free_path_along_worst_axis_1e-16_ohm_m2": 42.1}, "structure": {"cell": {"a": 3.906, "b": 13.532, "c": 7.802}, "sites": [["La", "2a", 0, 0, 0], ["Y", "4d", 0, 0.2069, 0.3774], ["Pt", "4e", 0.5, 0.1695, 0.0837], ["Ag", "2a", 0, 0, 0.5826], ["In", "2b", 0.5, 0, 0.3277], ["In", "4e", 0.5, 0.134, 0.7118]], "relaxed_in": "r²SCAN", "starting_structure": "a calculated one from the Open Quantum Materials Database"}, "ground_state": {"method": "r²SCAN", "program": "dft", "energy_above_hull_meV_per_atom": 17, "magnetic_order": "none"}, "notes_on_the_results": {"notes": ["The plasma frequency is 4.99 eV along a, 2.58 along b and 2.37 along c, with a root mean square of 3.52. On their own k-mesh, these sums have 0.46 states per eV and atom at the Fermi level.", "The resistivity times λ is 11.2 × 10⁻¹⁶ Ω m² along a, 36.4 along b and 42.1 along c, with a harmonic mean of 21.4."]}, "run_times": {"this_property": ["r²SCAN single point with band energies (9 atoms, 210 k-points, bands at 72 k-points): 28 s on 4 vCPUs (AMD EPYC).", "r²SCAN single point with band energies, 4 runs (9 atoms, 210 k-points): from 18 s (bands at 175 k-points) to 34 s (bands at 320 k-points) on 16 vCPUs (AMD EPYC), summing to 1.9 min.", "BoltzTraP2, band interpolation and Boltzmann transport, 3 runs (9 atoms, 6 bands): from 5 s (175 irreducible k-points) to 6 s (72 irreducible k-points) on 4 vCPUs, summing to 16 s.", "Together these used 33 vCPU-minutes."]}}